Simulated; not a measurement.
{"fragment": "H", "formula": "H", "covered_by": "CH2CHCH2*, 3 in the cell, or 2.9 a nm²", "face": "IrAl(110)", "about": "Part of a network of reactions for the thermal atomic layer deposition of IrAl on itself. The slab was cut from the crystal at rev-vdW-DF2's lattice (a = 3.006 Å), and is 6.5 Å thick, with its lowest 50% of atoms held and Al and Ir outermost. In rev-vdW-DF2 it had the lowest surface energy, by only 1 to 3%, of 8 endings of 5 low-index faces that aren't polar, each in its smallest cell, at chemical potentials midway between those of the film's equilibria with its two neighbouring solids. In rev-vdW-DF2's tests of this slab with Cl, CO and an adatom, a finer k-mesh than the energies' moved an energy of adsorption by up to 0.04 eV (2.2%), a wider cell (where the site was the same) by 0.02 eV (1.0%), and more held layers by 0.08 eV (4.1%), where the percentages are of those energies' mean size.", "method": "Plane-wave PAW DFT in our DFT code. rev-vdW-DF2 made the structures and vibrations, from starts that learned potentials proposed, and r²SCAN+rVV10, optB88-vdW and RPBE are single points on those structures. optB88-vdW is close kin to rev-vdW-DF2, so their agreement shows little. RPBE has no dispersion, so it binds large fragments too weakly, to the slab and to each other. A star marks what is adsorbed. Energies are electronic, with no zero-point energy unless they say so. PET-MAD ran with D3 dispersion. The slab is Al32Ir32, with its lowest 32 atoms held, in a cell of 1.02 nm² by 22.5 Å, with a dipole correction. Its k-mesh is 2×2 shifted for structures and 3×3 for energies, which are extrapolated from a Gaussian smearing of 0.2 eV. Each energy had a search for lower electronic states. rev-vdW-DF2's also tested for a magnet, and the other methods have spin only where it found one. In a bond or a structure the slab's atoms are marked (s) and the layer's (l), and z is from the slab's highest atom under the layer alone. Atoms count as bonded within 1.22 times the sum of their covalent radii plus 0.1 Å, and hollows of different stacking aren't told apart. Wavenumbers are with the slab held still, so by the reduced mass the stretch of a bond to one of its atoms is too low, by up to about half where that atom is much the lighter. The layer is held still too, so the stretch of a heavy atom's bond to one of its light atoms can be several times too low. The layer's copies are spectators, and whatever the equation names is added to them. Every structure has that same count, which stay whole on the slab but are arranged anew, and its energy is taken against the layer alone, as its own search arranged it, which needn't be the lowest way. What is added can squeeze the spectators into the rest of a small cell, which can cost more than on a wide face at this coverage. Only a metal atom that is added, bare or in a complex, may bond to spectators, and not if one of its ligands is their like. Any other bond to one counts as another species, and so as another step. Whether such a layer would form, or last at a process's temperature, isn't tested here.", "the_layer_alone_in_rev-vdW-DF2": {"copies_by_their_bonds": {"C to 1 Ir (×3)": 3}}, "known_errors": ["Against 9 binding energies of H, O and small molecules on Ru, Rh and Ir, derived from measurements, the mean absolute error was 0.33 eV (29% of the mean size) in rev-vdW-DF2, 0.49 (43%) in r²SCAN+rVV10, 0.33 (29%) in optB88-vdW and 0.29 (25%) in RPBE. In rev-vdW-DF2, all of them were too strong. RPBE's error is mostly that of NH₃ and two alkanes, which it binds too weakly or not at all. In rev-vdW-DF2, 7 differences between them of over 0.2 eV (0.61 on average) were 25% off, and 100% had the right sign. So rev-vdW-DF2 missed our pass mark (0.2 eV and 25%, with differences under 50% off and 85% right in sign). Trends between faces are barely tested. No measured case had a halogen, a precursor or a large ligand, or was on Mo or a compound.", "That check is of clean faces. Among spectators only two values were checked, water's binding among O on Ru and CO's barrier to burning among O on Rh (with 0.44 of a layer, against the measured 0.5), and the mean absolute error was 0.18 eV (20% of the mean size) in rev-vdW-DF2, 0.33 (37%) in r²SCAN+rVV10, 0.18 (21%) in optB88-vdW and 0.27 (30%) in RPBE. These are too few for a pass.", "A lower arrangement may exist. A fragment that is no step's reactant has seldom had such a start.", "Of 161 random states and tops on covered faces, a search twice as long from another seed found one lower by over 0.1 eV for 29 (18%), by 1.12 eV at most, and only a higher one for 25. It found one for 1 of the 2 that had none.", "In 14 random cases with no spin in the narrower cells, VASP's r²SCAN+rVV10 gave the saddles' heights over their two ends within 0.008 eV of this program's on average (1.0% of their mean size), and 0.04 eV at worst."], "search": "The learned potential PET-MAD relaxed 72 starts, and then 32 changes to the lowest. Some were set aside, as it bonded to a spectator (11 starts); a spectator broke up (1 start). Another learned potential relaxed the lowest again. DFT relaxed 5 of the proposed structures.", "reaction": "0.5 H2(g) → H*", "its_energy_eV": {"covered": {"rev-vdW-DF2": -0.67, "r²SCAN+rVV10": -0.83, "optB88-vdW": -0.62, "RPBE": -0.53, "range": "0.30 eV, 45% of their mean size (0.21 eV without RPBE)", "signs": "agree"}, "clean": {"rev-vdW-DF2": -0.62, "r²SCAN+rVV10": -0.73, "optB88-vdW": -0.57, "RPBE": -0.52}}, "rise_from_the_clean_face_eV": {"rev-vdW-DF2": -0.05, "r²SCAN+rVV10": -0.09, "optB88-vdW": -0.05, "RPBE": -0.01, "range": "0.08 eV, of values near zero (0.04 eV without RPBE)", "signs": "too near zero to tell"}, "in_rev-vdW-DF2": {"bonded": "H to 1 Ir", "bonded_on_the_clean_face": "H to 1 Ir", "bonds_to_the_slab_Å": {"H1–Ir(s)": [1.63]}, "bader_charge_e": -0.16, "work_function_eV": {"the_layer_alone": 3.97, "with_it": 3.93}, "wavenumbers_cm-1": "251 546 1990", "to_the_nearest_spectators_Å": ["H1–H(l) 2.45", "H1–H(l) 2.47", "H1–H(l) 3.43"], "structure_Å": "H1 0.00 0.00 1.42; Ir(s) -0.44 0.16 -0.14; H(l) -1.35 -1.73 2.52; H(l) 1.49 -1.74 2.35; H(l) -3.09 1.15 2.36"}, "run_times": ["a search for a fragment's layers with the learned potential PET-MAD (144 atoms): 3,051 s on 16 vCPUs (AMD EPYC).", "anneals by molecular dynamics, and relaxations with a learned potential, and not DFT (88 atoms): 95 s on one shared H100.", "relaxations with a learned potential, and not DFT, 2 runs (88 to 89 atoms): 2 s each on one shared H100.", "rev-vdW-DF2 relaxation of a slab in our DFT code, 9 runs (88 to 89 atoms): 45 to 129 s each on 16 vCPUs (AMD EPYC, Intel Xeon).", "rev-vdW-DF2 single point on a slab in our DFT code, with a search for lower electronic states, 4 runs (88 to 89 atoms): 15 to 283 s each on 16 vCPUs (AMD EPYC).", "a search for a fragment's poses with the learned potential PET-MAD (65 atoms): 64 s on 16 vCPUs (Intel Xeon).", "a search for a fragment's poses among spectators with the learned potential PET-MAD (89 atoms): 297 s on 16 vCPUs (Intel Xeon).", "r²SCAN+rVV10 single point on a slab in our DFT code, with a search for lower electronic states, 2 runs (88 to 89 atoms): 79 to 123 s each on 16 vCPUs (AMD EPYC, Intel Xeon).", "optB88-vdW single point on a slab in our DFT code, with a search for lower electronic states, 2 runs (88 to 89 atoms): 31 to 37 s each on 16 vCPUs (AMD EPYC).", "RPBE single point on a slab in our DFT code, with a search for lower electronic states, 2 runs (88 to 89 atoms): 54 to 61 s each on 16 vCPUs (Intel Xeon).", "rev-vdW-DF2 force constants of an adsorbate by finite differences in our DFT code (89 atoms): 110 s on 16 vCPUs (Intel Xeon)."]}